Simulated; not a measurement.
{"series": "Guests in place of Co at the coincidence interface of B20 CoSi(001) with TiN(001)", "what_changes": "the guest", "about": "These values are gathered from the members' own records, and the series may have further members that aren't given here. A pair of members is compared in the methods that have both. The methods disagree on it if two put it in opposite orders, each by more than any stated margin, and it's otherwise too close to tell if one is within that margin. Signs are counted likewise. A percentage is null where the mean size is within the margin. Agreement between methods doesn't show that they're right.", "quantities": [{"quantity": "segregation energy, in eV: the guest's lowest form at the interface less its lowest in the bulk, so negative where it's bound", "methods_and_checks": ["r²SCAN relaxations, from a learned potential's search, with the other methods as single points on those structures, scaled to their own lattices. They're at 0 K, with one guest in a small periodic cell. A guest is kept to its named sort of site, in the bulk too, though it may prefer another. In our tests on 6 cases at interfaces, twice the area moved the lowest segregation energy by 0.04 eV on average (8% of the mean size, and at most 0.11 eV), and the change in the work of separation by 0.07 eV on average (8% of the mean size, and at most 0.18 eV). Harder searches on other potentials found a form over 0.05 eV lower, in the bulk or at the interface, in none of 20 random cases, and on the faces in 4 of 20. None of those tests had a compound wire or SiO2. The perfect crystal's energy, from which a segregation energy counts, is corrected to a cell of 432 sites, by r²SCAN's change there, in every method. Too few measurements could be compared to pass or fail our segregation energies at interfaces. Against the only one, a loosely measured enthalpy at Al's interface with Al₂O₃, r²SCAN bound the guest too weakly, by 57% of the measured size."], "members": [{"member": "Si in place of Co", "note": "r²SCAN gives CoSi moments here that are probably that functional's error, and which have moved its values at such interfaces by up to about 30%. So the other methods are the better guide. In r²SCAN, at the interface, the cell without the guest is magnetic, which may be an artefact.", "r²SCAN": -1.61, "PBEsol": -1.77, "RPBE": -1.64}, {"member": "Cl in place of Co", "note": "r²SCAN gives CoSi moments here that are probably that functional's error, and which have moved its values at such interfaces by up to about 30%. So the other methods are the better guide. In r²SCAN, at the interface, the cell without the guest is magnetic, which may be an artefact.", "r²SCAN": -4.15, "PBEsol": -3.93, "RPBE": -3.94}], "agreement": {"margin": 0.05, "all methods": {"on_each_member's_sign": {"agree": 2, "disagree": 0}, "on_each_pair's_order": {"agree": 1, "disagree": 0}}, "PBEsol against r²SCAN": {"on_each_member's_sign": {"agree": 2, "disagree": 0}, "on_each_pair's_order": {"agree": 1, "disagree": 0}, "mean_difference": 0.03, "mean_absolute_difference_as_percent_of_the_mean_size": 6.6, "mean_absolute_difference_in_changes_between_members_as_percent_of_their_mean_size": 15.0}, "RPBE against r²SCAN": {"on_each_member's_sign": {"agree": 2, "disagree": 0}, "on_each_pair's_order": {"agree": 1, "disagree": 0}, "mean_difference": 0.09, "mean_absolute_difference_as_percent_of_the_mean_size": 4.2, "mean_absolute_difference_in_changes_between_members_as_percent_of_their_mean_size": 9.4}}}, {"quantity": "change in the ideal work of separation, in eV for each guest, when the interface is parted into two free faces, with the guest on the face of the wire", "methods_and_checks": ["r²SCAN relaxations, from a learned potential's search, with the other methods as single points on those structures, scaled to their own lattices. They're at 0 K, with one guest in a small periodic cell. A guest is kept to its named sort of site, in the bulk too, though it may prefer another. In our tests on 6 cases at interfaces, twice the area moved the lowest segregation energy by 0.04 eV on average (8% of the mean size, and at most 0.11 eV), and the change in the work of separation by 0.07 eV on average (8% of the mean size, and at most 0.18 eV). Harder searches on other potentials found a form over 0.05 eV lower, in the bulk or at the interface, in none of 20 random cases, and on the faces in 4 of 20. None of those tests had a compound wire or SiO2. This sort missed its lab check, of the sign of a guest's effect on adhesion. With the guest in the lowest form that counted on either face, r²SCAN (in some cases r²SCAN+rVV10) had the right sign in 12 of 13 cases where it lowers a measured adhesion, and in 6 of 11 where it raises one (3 of 11 before we found values on oxides' faces unsound, and stopped counting them). With the guest kept on the wire's face those were 9 of 13 and 9 of 11. Most of the measurements are loose, and a bare face can be far more reactive than a real one."], "members": [{"member": "Si in place of Co", "note": "r²SCAN gives CoSi moments here that are probably that functional's error, and which have moved its values at such interfaces by up to about 30%. So the other methods are the better guide. In r²SCAN, at the interface, the cell without the guest is magnetic, which may be an artefact. In r²SCAN and RPBE, on the faces, the cell without the guest is magnetic, which may be an artefact.", "r²SCAN": -0.44, "PBEsol": -0.53, "RPBE": -0.44}, {"member": "Cl in place of Co", "note": "r²SCAN gives CoSi moments here that are probably that functional's error, and which have moved its values at such interfaces by up to about 30%. So the other methods are the better guide. In r²SCAN, at the interface, the cell without the guest is magnetic, which may be an artefact. In r²SCAN and RPBE, on the faces, the cell without the guest is magnetic, which may be an artefact.", "r²SCAN": -3.63, "PBEsol": -3.19, "RPBE": -3.31}], "agreement": {"margin": 0.05, "all methods": {"on_each_member's_sign": {"agree": 2, "disagree": 0}, "on_each_pair's_order": {"agree": 1, "disagree": 0}}, "PBEsol against r²SCAN": {"on_each_member's_sign": {"agree": 2, "disagree": 0}, "on_each_pair's_order": {"agree": 1, "disagree": 0}, "mean_difference": 0.175, "mean_absolute_difference_as_percent_of_the_mean_size": 13.0, "mean_absolute_difference_in_changes_between_members_as_percent_of_their_mean_size": 16.6}, "RPBE against r²SCAN": {"on_each_member's_sign": {"agree": 2, "disagree": 0}, "on_each_pair's_order": {"agree": 1, "disagree": 0}, "mean_difference": 0.16, "mean_absolute_difference_as_percent_of_the_mean_size": 7.9, "mean_absolute_difference_in_changes_between_members_as_percent_of_their_mean_size": 10.0}}}, {"quantity": "change in the ideal work of separation, in eV for each guest, when the interface is parted into two free faces, with the guest on the face of the other material", "methods_and_checks": ["r²SCAN relaxations, from a learned potential's search, with the other methods as single points on those structures, scaled to their own lattices. They're at 0 K, with one guest in a small periodic cell. A guest is kept to its named sort of site, in the bulk too, though it may prefer another. In our tests on 6 cases at interfaces, twice the area moved the lowest segregation energy by 0.04 eV on average (8% of the mean size, and at most 0.11 eV), and the change in the work of separation by 0.07 eV on average (8% of the mean size, and at most 0.18 eV). Harder searches on other potentials found a form over 0.05 eV lower, in the bulk or at the interface, in none of 20 random cases, and on the faces in 4 of 20. None of those tests had a compound wire or SiO2. This sort missed its lab check, of the sign of a guest's effect on adhesion. With the guest in the lowest form that counted on either face, r²SCAN (in some cases r²SCAN+rVV10) had the right sign in 12 of 13 cases where it lowers a measured adhesion, and in 6 of 11 where it raises one (3 of 11 before we found values on oxides' faces unsound, and stopped counting them). With the guest kept on the wire's face those were 9 of 13 and 9 of 11. Most of the measurements are loose, and a bare face can be far more reactive than a real one."], "members": [{"member": "Si in place of Co", "note": "r²SCAN gives CoSi moments here that are probably that functional's error, and which have moved its values at such interfaces by up to about 30%. So the other methods are the better guide. In r²SCAN, at the interface, the cell without the guest is magnetic, which may be an artefact. In r²SCAN and RPBE, on the faces, the cell without the guest is magnetic, which may be an artefact.", "r²SCAN": 0.58, "PBEsol": 0.84, "RPBE": 0.79}, {"member": "Cl in place of Co", "note": "r²SCAN gives CoSi moments here that are probably that functional's error, and which have moved its values at such interfaces by up to about 30%. So the other methods are the better guide. In r²SCAN, at the interface, the cell without the guest is magnetic, which may be an artefact. In r²SCAN and RPBE, on the faces, the cell without the guest is magnetic, which may be an artefact.", "r²SCAN": -4.06, "PBEsol": -3.44, "RPBE": -3.63}], "agreement": {"margin": 0.05, "all methods": {"on_each_member's_sign": {"agree": 2, "disagree": 0}, "on_each_pair's_order": {"agree": 1, "disagree": 0}}, "PBEsol against r²SCAN": {"on_each_member's_sign": {"agree": 2, "disagree": 0}, "on_each_pair's_order": {"agree": 1, "disagree": 0}, "mean_difference": 0.44, "mean_absolute_difference_as_percent_of_the_mean_size": 19.0, "mean_absolute_difference_in_changes_between_members_as_percent_of_their_mean_size": 7.8}, "RPBE against r²SCAN": {"on_each_member's_sign": {"agree": 2, "disagree": 0}, "on_each_pair's_order": {"agree": 1, "disagree": 0}, "mean_difference": 0.32, "mean_absolute_difference_as_percent_of_the_mean_size": 13.8, "mean_absolute_difference_in_changes_between_members_as_percent_of_their_mean_size": 4.7}}}]}